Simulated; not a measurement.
{"formula": "Rb2TlNbCl6", "space_group": "I4/m", "property": "magnetic ground state among collinear orders", "method": {"name": "r²SCAN+rVV10", "program": "dft", "known_error": "On insulators without a U in our tests, it told rightly whether a magnet has a net moment or is an antiferromagnet in 124 of 135, missed measured ordered moments by 0.4 μB on average, and gave an order to 9 of 22 that really have none. Its competing phases and elements may have used any of our builds. Put on one zero, their energies agreed within 0.13 meV per atom in nine of ten, but about one magnetic run in fifty ended in another state."}, "notes": ["The moments are spins alone, and a site's is that within a sphere whose radius is about 0.4 of its atom's shortest bond. That holds only a third to three quarters of a 4d or 5d ion's spin.", "The values with spin–orbit coupling rest on a further run, with no atom moved and the spins started along c. All the others leave it out.", "Without a U, the gap in r²SCAN+rVV10 of a compound with moments on an open d shell can be several times too narrow."], "caution": "Some of these results are doubtful; see the notes after them.", "values": {"magnetic_order": "antiferromagnetic", "kind_of_order_is_decided_in_this_method": false, "net_moment_μB_per_formula_unit": 0.0, "site_moments_μB": {"Nb": [1.25, -1.25]}, "with_spin_orbit": {"sizes_of_spin_moments_μB": {"Nb": 1.24}}, "without_it_on_the_same_k_points": {"sizes_of_spin_moments_μB": {"Nb": 1.25}}, "list_of_orders": [{"order": "the ground state's order (spins opposed in half of the Nb–Nb pairs at 7.41 Å and half at 7.68 Å)", "energy_meV_per_magnetic_atom": -0.6}, {"order": "spins opposed in all of the Nb–Nb pairs at 7.41 Å and half at 7.68 Å", "energy_meV_per_magnetic_atom": -0.4}, {"order": "spins opposed in none of the Nb–Nb pairs at 7.41 Å and all at 7.68 Å", "energy_meV_per_magnetic_atom": -0.2}, {"order": "parallel spins", "energy_meV_per_magnetic_atom": 0}]}, "structure": {"cell": {"a": 7.414, "c": 11.221}, "sites": [["Rb", "4d", 0, 0.5, 0.25], ["Tl", "2a", 0, 0, 0], ["Nb", "2b", 0, 0, 0.5], ["Cl", "4e", 0, 0, 0.2732], ["Cl", "8h", 0.1982, 0.3591, 0]], "relaxed_in": "r²SCAN+rVV10", "starting_structure": "a calculated one from the Open Quantum Materials Database"}, "ground_state": {"method": "r²SCAN+rVV10", "program": "dft", "energy_above_hull_meV_per_atom": 59}, "notes_on_the_results": {"notes": ["By their coarse meshes of k-points, the list's energies can be several meV off.", "The magnetic order is undecided, since the lowest states are too close to rank with confidence. One of them has a net moment of 2.0 μB per formula unit, and the values are for another. Spins are opposed in half of the Nb–Nb pairs at 7.41 Å and in half at 7.68 Å. The spins form alternating (101) layers, 6.2 Å apart. With its spins parallel, the net moment is 2.00 μB per formula unit, which counts the spin outside the spheres too. The spins lie 7.4 Å or more apart and hardly couple, so they would be paramagnetic at all but the lowest temperatures.", "This is the lowest state found from five collinear starts. The list's distances and energies, per Nb, are from rougher runs with fewer k-points, on the structure relaxed from parallel spins. With the full k-points, and relaxed only where that promised a gain, this state lies 0.6 meV per Nb below parallel spins. Relaxing this order promised next to no gain, so its structure is the one to which the parallel start relaxed. The gap depends on the order: in r²SCAN+rVV10 and on the same k-points, another state, with a net moment of 2.0 μB per formula unit, has a gap that is 0.06 eV narrower. The list leaves out the state without moments, which lies at +1090."]}}